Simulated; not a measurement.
{"formula": "La2SnSe5", "space_group": "Pbam", "property": "optical response and colour of a metal", "method": {"name": "r²SCAN+rVV10", "program": "dft", "known_error": "In our tests on 21 metals, its reflectance near 633 nm missed the measured one by 4 percentage points in the median, but by 19 to 28 in copper, TiN and AuAl₂, and in an earlier test by 38 in VN."}, "notes": ["The spectrum is that of independent particles, without local fields or spin–orbit coupling. The free electrons' damping isn't calculated, but taken as 0.1 eV. The transitions between bands are smeared by 0.1 eV, and their lifetimes, which would smooth peaks and dips, are left out.", "A reflectance is a flat surface's at normal incidence, and the colour is that of its mirror reflection in daylight. They and ε are means over polarisations. The film is free-standing and has that mean ε, and the sunlight is AM1.5G. The sphere is far smaller than the wavelength, and a value for a range is a mean over photon energy.", "r²SCAN+rVV10 misplaces the f levels of La, so the transitions from or to them are unreliable."], "caution": "Some of these results are doubtful; see the notes after them.", "values": {"unscreened_plasma_energy_of_free_electrons_eV": null, "polarisation_of_plasmon_and_onset": "none, as they are those of the mean ε", "lowest_plasmon_eV": null, "interband_onset_eV": null, "reflectance_percent": {"450 nm": 34, "550 nm": 32, "633 nm": 33, "650 nm": 32}, "permittivity_at_633_nm": {"ε1": 11, "ε2": 5.7}, "interband_ε2": {"0.5 eV": 4.5, "0.75 eV": 5.8, "1 eV": 7.8, "1.25 eV": 5.0, "1.5 eV": 4.4, "2 eV": 5.8, "3 eV": 7.9, "5 eV": 11}, "colour_CIELAB": {"L*": 63, "a*": 1, "b*": -2, "C*": 2}, "sunlight_absorbed_by_an_opaque_piece_percent": 67, "daylight_through_a_10_nm_film_percent": 50, "width_of_hyperbolic_range_eV": 0.0, "absorption_of_a_small_sphere_in_water_um2_per_um3": {"400 to 700 nm": 6.8, "700 to 1350 nm": 3.3}, "mean_interband_ε2_from_800_to_2500_nm": 5.7}, "structure": {"cell": {"a": 8.239, "b": 11.799, "c": 4.2}, "sites": [["La", "4g", 0.0766, 0.3302, 0], ["Sn", "2b", 0, 0, 0.5], ["Se", "2d", 0, 0.5, 0.5], ["Se", "4g", 0.1931, 0.0683, 0], ["Se", "4h", 0.1443, 0.7945, 0.5]], "relaxed_in": "r²SCAN+rVV10", "starting_structure": "a calculated one, made by putting other elements into a structure from the Materials Project or the Crystallography Open Database and relaxing it with the learned potential PET-OMat"}, "ground_state": {"method": "r²SCAN+rVV10", "program": "dft", "energy_above_hull_meV_per_atom": 0, "magnetic_order": "none"}, "notes_on_the_results": {"notes": ["In this method it is a semimetal, whose few free carriers depend on how the Fermi level is smeared. Their plasma energy comes out about 0.6 eV (0.7 along a, 0.5 along b and 0.7 along c), which is too rough to count as a value, and the plasmon gets none either.", "Up to 8 eV, the mean ε₂ of the transitions between bands has local peaks of 9.2 at 0.9 eV and 12 at 4.3 eV. It is already over 1 at 0.3 eV, the lowest energy that is looked at, so no onset is given.", "At 633 nm, depending on the polarisation, it reflects 36% along a, 31% along b and 30% along c, a contrast of 6 points.", "The absorption of a small sphere of it in water has no strong, clear peak between 0.5 and 5 eV, but rises to 36 μm² per μm³ by 5 eV. The sphere's plasmon needs ε₁ near −3.5 and a small ε₂.", "From 5.59 eV to 6.04 eV, ε₁ is negative for one polarisation and positive for another. But to count as hyperbolic it has to be larger in size than ε₂ in both, and no such range is 0.05 eV wide. Within that stretch it comes nearest at 5.74 eV, where ε is 0.89 + 9.5i along a, −0.96 + 11i along b and −0.34 + 11i along c."]}, "run_times": {"this_property": ["r²SCAN+rVV10 single point with independent-particle optics (16 atoms, 162 k-points, 161 empty bands): 54 min on 16 vCPUs (AMD EPYC)."]}}